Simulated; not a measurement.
{"formula": "NiWO4", "space_group": "P2/c", "property": "the electronic and static permittivities, Born charges and optical vibrations at Γ", "method": {"name": "the dielectric response, starting from the crystal as relaxed in r²SCAN+U (U = 2.4 eV on Ni and 3 eV on W)", "program": "our DFT code", "run_in": "r²SCAN+U, with HSE06's ε∞", "by_quantity": ["birefringence: HSE06, on the structure from r²SCAN+U, of the electrons alone, at long wavelengths; in size", "electronic permittivity: HSE06, on the structure from r²SCAN+U", "refractive index: HSE06, on the structure from r²SCAN+U, of the electrons alone, at long wavelengths"], "in_general": "Perturbation theory gives the electronic permittivity and, except in most magnets, the Born charges. Where it can't take the ground state's functional, another stands in. Harmonic vibrations give the ions' part. Against measurements, r²SCAN's electronic permittivity was typically 5% off (HSE06's 2%), at worst 31% high or 66% low, and the top frequency 3%. Across 120 crystals, r²SCAN's static permittivity was typically 4% off below 20, and 21% above. Our DFT code gives the electrons' response and force constants. A repeat uses VASP. Our own scripts take slopes where runs give only forces or Berry phases, impose symmetry and sum rules, find the modes, and apply Gonze and Lee's formulas."}, "values": {"electronic_permittivity": "4.94 (in HSE06, on the structure from r²SCAN+U)", "static_permittivity": 14.6, "refractive_index": "2.224 (in HSE06, on the structure from r²SCAN+U)", "birefringence": "0.129 (in HSE06, on the structure from r²SCAN+U)", "lowest_optical_vibration_at_Γ_in_cm⁻¹": "99 (in r²SCAN+U)", "highest_vibration_at_Γ_without_the_longitudinal_shift_in_cm⁻¹": "893 (in r²SCAN+U)", "highest_vibration_at_Γ_with_the_longitudinal_shift_in_cm⁻¹": 902}, "structure": {"cell": {"a": 4.611, "b": 5.674, "c": 4.918, "beta": 89.97}, "sites": [["Ni", "2e", 0, 0.1581, 0.25], ["W", "2f", 0.5, 0.6799, 0.25], ["O", "4g", 0.2421, 0.1227, 0.5967], ["O", "4g", 0.2809, 0.392, 0.068]], "relaxed_in": "r²SCAN+U (U = 2.4 eV on Ni and 3 eV on W)", "starting_structure": "a measured one from the Crystallography Open Database"}, "notes_on_the_results": {"notes": ["Our DFT code calculated the vibrations at Γ and the Born charges in r²SCAN+U, from the forces and the Berry phases with atoms moved, for the relaxed crystal, in its magnetic order. Perturbation theory here doesn't take that functional with spin, so the electronic permittivity is HSE06's, on the same structure. The field's k-mesh was a little too coarse. So the response is corrected by half of the change that PBEsol+U shows from that mesh to a converged one, since HSE06's electronic permittivity changed by about that share in our tests. Uncorrected, its mean is 4.91. In our tests HSE06's electronic permittivity was 5% below the measured one in MnO, and 7 to 25% below PBEsol+U's in four oxides.", "Electronic permittivity ε∞, with the ions held: 4.72 along b, and from 4.81 to 5.30 in the plane of a and c, with a mean of 4.94. Well below the gap and above the vibrations, the mean gives a refractive index of 2.224, and the birefringence is 0.129.", "Born charges in e, as means over directions: Ni +2.59 (principal values +2.30, +2.45 and +3.02), W +6.55 (principal values +5.47, +6.25 and +7.92), O1 −2.19 (principal values −4.20, −1.43 and −0.94), O2 −2.38 (principal values −3.82, −2.34 and −0.99).", "Static permittivity, with the ions free and the cell held: 11.9 along b, and from 11.8 to 20.0 in the plane of a and c, with a mean of 14.6. Of the 9.64 that the ions add to the mean, 2.03 comes from the vibration at 263 cm⁻¹ (kinetic energy 64% O, 21% Ni and 15% W), 1.22 from that at 312 cm⁻¹ (68% O and 30% Ni) and 1.15 from that at 551 cm⁻¹ (89% O and 11% W). The lowest vibration that adds 0.1 or more is at 184 cm⁻¹ (49% Ni, 27% O and 24% W), and adds 0.29. The polar vibrations' mean frequency, weighted by what each adds and taken over inverse squares, is 304 cm⁻¹.", "Optical vibrations at Γ, without the longitudinal shift, run from 99 to 893 cm⁻¹, and number 33. The lowest one's kinetic energy is 88% W, and the highest one's 97% O. With the field that a long polar wave brings, the highest frequency in any direction is 902 cm⁻¹.", "For comparison, the crystal was relaxed again and calculated wholly in PBEsol, with a U of 6.2 eV on Ni and 6.2 eV on W. Its volume there is the same. That gives a mean electronic permittivity of 5.44 and a static one of 15.3, with the lowest vibration at 101 cm⁻¹."], "on_the_method": {"caveats": ["Our DFT code calculated the vibrations at Γ and the Born charges in r²SCAN+U, from the forces and the Berry phases with atoms moved, for the relaxed crystal, in its magnetic order. Perturbation theory here doesn't take that functional with spin, so the electronic permittivity is HSE06's, on the same structure. The field's k-mesh was a little too coarse. So the response is corrected by half of the change that PBEsol+U shows from that mesh to a converged one, since HSE06's electronic permittivity changed by about that share in our tests. Uncorrected, its mean is 4.91. In our tests HSE06's electronic permittivity was 5% below the measured one in MnO, and 7 to 25% below PBEsol+U's in four oxides."]}}, "run_times": {"this_calculation": ["Our DFT code, r²SCAN+U finite-difference Γ-point phonons with their ground state (24 atoms, 36 k-points, spin-polarised): 25 min on 16 vCPUs (AMD EPYC).", "Our DFT code, r²SCAN+U single point with Berry-phase polarisation, 19 runs (24 atoms, 60 k-points, spin-polarised): 32 s to 2.7 min each on 16 vCPUs, summing to 29 min.", "Our DFT code, HSE06 single point (24 atoms, 12 k-points, spin-polarised): 2.5 min on 16 vCPUs (AMD EPYC).", "Our DFT code, HSE06 DFPT permittivity and Born charges with their ground state (24 atoms, 12 k-points, spin-polarised): 19 min on 16 vCPUs (AMD EPYC).", "Our DFT code, PBEsol+U single point (24 atoms, 36 k-points, spin-polarised): 15 s on 4 vCPUs (Intel Xeon).", "Our DFT code, PBEsol+U single point, 2 runs (24 atoms, 150 k-points, spin-polarised): 20 to 35 s each on 16 vCPUs (Intel Xeon).", "Our DFT code, PBEsol+U single point with band energies, 5 runs (24 atoms, 150 k-points, spin-polarised): from 25 s to 53 s (both of those: bands at 55 k-points) on 16 vCPUs, summing to 3.1 min.", "Our DFT code, PBEsol+U DFPT permittivity and Born charges with their ground state, 2 runs (24 atoms, spin-polarised): 48 s (12 k-points) and 2.3 min (36 k-points, 144-point k-mesh for the field's response in a reduced basis) on 16 vCPUs (AMD EPYC).", "Our DFT code, PBEsol+U relaxation (24 atoms, 36 k-points, spin-polarised, 6 steps): 61 s on 16 vCPUs (Intel Xeon).", "Our DFT code, PBEsol+U DFPT Γ-point phonons, permittivity and Born charges with their ground state (24 atoms, 36 k-points, 144-point k-mesh for the field's response in a reduced basis, spin-polarised): 35 min on 16 vCPUs (AMD EPYC).", "Together these used 32 vCPU-hours."]}}